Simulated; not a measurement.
{"formula": "Mg17In12", "space_group": "I-43m", "property": "plasma frequency and Fermi velocity", "method": {"name": "r²SCAN", "program": "The DFT code and BoltzTraP2 26.3.1", "known_error": "In our tests on 28 metals, its plasma frequencies missed the measured ones by 13% in the median and were mostly too high, most of all in the magnets Fe and FeSn, at 1.7 and 2.6 times the measured."}, "notes": ["BoltzTraP2 interpolated the bands from 1540 irreducible k-points. The sums over the Fermi surface are at 300 K, without spin–orbit coupling. The plasma frequency is Drude's, unscreened. All electrons are taken to have one mean free path λ, which isn't calculated. Correlations that make electrons heavier are left out."], "values": {"plasma_frequency_eV": 4.0, "rms_fermi_velocity_1e5_m_per_s": 6.42, "resistivity_times_mean_free_path_1e-16_ohm_m2": 21.8}, "structure": {"cell": {"a": 11.034}, "sites": [["Mg", "2a", 0, 0, 0], ["Mg", "8c", 0.1682, 0.1682, 0.1682], ["Mg", "24g", 0.1428, 0.1428, 0.4544], ["In", "24g", 0.094, 0.094, 0.711]], "relaxed_in": "r²SCAN", "starting_structure": "a calculated one from the Alexandria database"}, "ground_state": {"method": "r²SCAN", "program": "dft", "energy_above_hull_meV_per_atom": 47, "magnetic_order": "none"}, "notes_on_the_results": {"notes": ["On their own k-mesh, these sums have 0.34 states per eV and atom at the Fermi level."]}, "run_times": {"this_property": ["r²SCAN single point with band energies, 14 runs (29 atoms, 4×4×4 k-mesh): from 21 s (bands at 10 k-points) to 6.5 min (bands at 770 k-points) on 16 vCPUs (Intel Xeon), summing to 42 min.", "BoltzTraP2, band interpolation and Boltzmann transport, 7 runs (29 atoms): from 9 s (9 bands, 10 irreducible k-points) to 40 s (10 bands, 1,540 irreducible k-points) on 4 vCPUs (AMD EPYC), summing to 1.9 min.", "Together these used 11 vCPU-hours."]}}